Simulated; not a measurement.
{"material": "P6₃/mcm Sc₅Si₃(0001) on Fm-3m PoO₂(111)", "family": "metals on semiconductors and insulators", "design": {"substrate": "PoO2", "film": "Sc5Si3", "fit": 1}, "method": "One abrupt interface between two stoichiometric slabs in vacuum, at 0 K, with the film strained to the substrate. Indices are on the axes of each space group's standard setting. Each crystal was relaxed beforehand in r²SCAN+rVV10 in VASP. The learned potential PET-MAD ranked its faces and endings, and with D3 chose the arrangement, and but for magnetic metals and some other magnets set the film's thinning and inner displacements and each slab's far face, which DFT holds as they are. r²SCAN+rVV10 in our DFT code (PAW, 480 eV, dipole correction) relaxed up to 6 Å on each side of the interface, and the same atoms of each slab alone, for up to three pairs of endings. The values are those of the pair with the highest work of separation less the cost of its two cuts, which is the potential's less what the bare slabs gain in DFT. Band edges are those of the unstrained bulk crystals in HSE06, plus any spin–orbit shift, lined up by the atoms' potentials in each slab's middle, and followed to the interface along any field there. The spin–orbit shifts of PoO₂ are HSE06's own, on that build. They're how far the whole zone's edges move, against the mean potential, when the coupling is turned on.", "check_against_measurements": {"summary": "The barriers were compared with published measurements on 249 pairs, whatever face was measured and with a pair's two barriers related by its measured gap, and were 0.45 eV off for electrons and 0.53 for holes (root mean square), with the largest misses on wide gaps. Their differences between two substrates under one metal beat predicting none, though for electrons only narrowly without the gaps of over 5 eV, but those between two metals on one substrate didn't: they were 0.44 eV off against 0.38, though 70% of those measured at 0.2 eV or more had the right sign. The works were compared with those of 62 pairs, mostly from liquid drops on ceramics or glass and then raised by 28% (the median by which the solid metals' calculated surface energies exceed their liquids' measured surface tensions), and were 0.76 J/m² too high on average, most of all on nitrides, SiC and diamond, and their differences were worse than predicting none (1.04 against 0.54 J/m²). The dipole is unchecked. Where two metals' barriers were calculated to differ by 0.65 eV or more, the measured difference was typically a third of that, so a ranking of metals is the calculation's, and may not hold in real contacts. The 25 electron barriers that were calculated at 0.6 eV or less, with 1.5 eV or more for holes, were 0.5 eV too low on average. About a fifth of the library was added after this comparison: most of its magnets, ordered alloys and semimetals, every crystal of over 24 atoms, and those with Pr, Nd or a noble gas. Eleven electron barriers with those metals, seven of them Cr's, were then 0.77 eV off, or 0.43 without Cr on BN, which was 2.2 eV too low. Three more were stopped unfinished.", "properties": {"electron barrier": {"bar": "missed, with an error in a change of substrate of 0.63 eV, against a bar of 0.40 and 1.31 for predicting no change", "least_change_taken_as_resolved": "0.65 eV"}, "hole barrier": {"bar": "missed, with an error in a change of substrate of 0.80 eV, against a bar of 0.40 and 1.71 for predicting no change", "least_change_taken_as_resolved": "0.8 eV"}}, "failed": {"a barrier's change between two metals on one substrate": "an error of 0.44 eV, against a bar of 0.40 and 0.38 for predicting no change", "work of separation": "an error in a change of 1.04 J/m², against a bar of 0.45 and 0.54 for predicting no change"}}, "known_limit": "Against measurements of liquid metals on crystals with a gap, this method's works of separation did worse than predicting no change. They are those of ideal, clean faces, and can be many times the measured ones, above all on diamond, SiC and nitrides. Our DFT code often warns that a k-mesh, which is shifted off Γ, lacks the crystal's symmetry. For 107 bulk crystals with that warning, the HSE06 gaps were within 0.1 eV of VASP's. Its effect on the slabs is untested.", "warnings": ["Nothing tests how far the two crystals would react in time, or whether this interface could be grown. Other faces, endings or oxygen contents can give very different values."], "caution": "Some of these results are doubtful; see the notes after them.", "substrate": {"formula": "PoO2", "space_group": "Fm-3m", "lattice_lengths_A": [5.439, 5.439, 5.439], "face": "(111)", "cells_in_the_ending": 1, "outer_planes_before_relaxing": "O, Po at 0.8 Å, O at 1.6 Å", "on_the_relaxed_bare_face": "each element's outermost atom lies at a depth of 0.0 Å for O and 0.8 Å for Po", "hse06_gap_eV": 1.88, "r2scan_rvv10_gap_without_spin_orbit_coupling_eV": 1.92, "spin_orbit_coupling_included": true, "bare_ionisation_energy_eV": 6.9, "bare_electron_affinity_eV": 5.03}, "film": {"formula": "Sc5Si3", "space_group": "P6_3/mcm", "lattice_lengths_A": [7.882, 7.882, 5.826], "face": "(0001)", "cells_in_the_ending": 1, "outer_planes_before_relaxing": "Sc₂, Sc₃Si₃ at 1.5 Å, Sc₂ at 2.9 Å", "on_the_relaxed_bare_face": "each element's outermost atom lies at a depth of 0.0 Å for Sc and 1.3 Å for Si", "note": "The lattice lengths are the unstrained crystal's, and the bare levels the strained film's.", "bare_work_function_eV": 2.53}, "fit": "1 cell of Sc₅Si₃(0001) on 4 of PoO₂(111), with [2-1-10] along [10-1], in 51.2 Å² and 104 atoms; the film is strained by −2.4% and −2.4% in the plane and +1.1% along its normal", "values": {"electron_barrier_eV": null, "hole_barrier_eV": null, "work_of_separation_J_per_m2": 4.87, "shortest_distance_across_A": 1.9, "interface_dipole_eV": null}, "standard_errors": {"electron_barrier_eV": null, "hole_barrier_eV": null, "interface_dipole_eV": null}, "definitions": {"electron_barrier_eV": "The substrate's conduction edge less the Fermi level.", "hole_barrier_eV": "The Fermi level less the substrate's valence edge.", "work_of_separation_J_per_m2": "The energy to part the interface into two relaxed slabs, with the film still strained.", "shortest_distance_across_A": "The shortest distance between an atom of the substrate and one of the film.", "interface_dipole_eV": "How far joining raises the film's levels against the substrate's, from where a common vacuum level puts them.", "standard_errors": "Rough allowances for tied endings, a field in a slab, charge in r²SCAN's bands or a semimetal's gap on the k-mesh. They aren't statistical, and leave out the method's own error."}, "search": ["the learned potential PET-MAD, with D3's dispersion, relaxed 32 placings of 3 pairs of endings, and has a work of separation of 4.46 J/m² for this one", "PoO₂ ends, before relaxing and in one cell of its face, in O, Po at 0.8 Å, O at 1.6 Å", "Sc₅Si₃ ends, before relaxing and in one cell of its face, in Sc₂, Sc₃Si₃ at 1.5 Å, Sc₂ at 2.9 Å"], "other_endings": null, "bonding": "shortest distance across 1.90 Å (Sc–O, the film's atom first); contacts within 1.17 times their covalent radii and 0.7 Å of both atoms' shortest: Sc–O 19.5 per nm² at 1.90–2.12 Å", "structure": {"cell_A": [[7.692, 0.0, 0.0], [-3.846, 6.661, 0.0], [0.0, 0.0, 43.2]], "symbols": "O Po O O Po O O Po O O Po O O Po O O Po O O Po O O Po O O Po O O Po O O Po O O Po O O Po O O Po O O Po O O Po O O Po O O Po O O Po O O Po O O Po O O Po O O Po O O Po O Sc Sc Sc Si Si Si Sc Sc Sc Sc Sc Si Si Si Sc Sc Sc Sc Sc Si Si Si Sc Sc Sc Sc Sc Si Si Si Sc Sc", "substrate_atoms": 72, "positions_from_the_learned_potential_A": [[7.57, 0.06, 6.71], [2.08, 1.03, 7.47], [-0.15, 2.3, 8.3], [1.99, 1.06, 9.73], [-0.13, 2.32, 10.59], [-3.81, 6.63, 11.37], [0.0, 2.22, 12.99], [0.0, -0.0, 13.77], [1.92, 1.11, 14.56], [0.0, -0.0, 16.13], [1.92, 1.11, 16.91], [0.0, 2.22, 17.7], [1.97, 1.08, 19.3], [-0.04, 2.24, 19.96], [7.5, 0.24, 21.13], [0.23, 2.0, 23.71], [3.56, 6.42, 23.14], [1.15, 0.08, 25.89], [5.65, 3.39, 6.71], [0.15, 4.36, 7.47], [-2.07, 5.63, 8.3], [0.07, 4.39, 9.73], [-2.05, 5.65, 10.59], [-1.88, 3.3, 11.37], [-1.92, 5.55, 12.99], [-1.92, 3.33, 13.77], [0.0, 4.44, 14.56], [-1.92, 3.33, 16.13], [-0.0, 4.44, 16.91], [-1.92, 5.55, 17.7], [-0.01, 4.47, 19.4], [-1.79, 5.51, 20.04], [-1.52, 3.47, 21.29], [-2.17, 5.74, 22.71], [-1.69, 3.4, 23.42], [1.05, 3.87, 25.58], [3.73, 0.06, 6.71], [5.92, 1.03, 7.47], [3.7, 2.3, 8.3], [5.83, 1.06, 9.73], [3.72, 2.32, 10.59], [0.04, 6.63, 11.37], [3.85, 2.22, 12.99], [3.85, -0.0, 13.77], [5.77, 1.11, 14.56], [3.85, -0.0, 16.13], [5.77, 1.11, 16.91], [3.85, 2.22, 17.7], [5.73, 1.14, 19.37], [3.73, 2.12, 19.93], [3.68, 0.07, 21.13], [5.29, 1.5, 22.98], [3.47, 0.28, 23.35], [5.9, 2.46, 25.69], [1.81, 3.39, 6.71], [4.0, 4.36, 7.47], [1.78, 5.63, 8.3], [3.91, 4.39, 9.73], [1.79, 5.65, 10.59], [1.96, 3.3, 11.37], [1.92, 5.55, 12.99], [1.92, 3.33, 13.77], [3.85, 4.44, 14.56], [1.92, 3.33, 16.13], [3.85, 4.44, 16.91], [1.92, 5.55, 17.7], [3.74, 4.43, 19.52], [2.01, 5.64, 19.97], [1.84, 2.68, 21.27], [2.24, 5.05, 22.3], [2.09, 3.07, 23.29], [4.06, 4.2, 24.3], [5.96, 0.1, 36.49], [-0.87, 5.04, 36.48], [2.98, 1.83, 36.49], [1.03, 0.1, 36.42], [5.44, 2.64, 36.43], [1.59, 4.22, 36.43], [0.12, 2.33, 35.23], [3.97, 4.54, 35.23], [2.1, 0.11, 33.66], [4.91, 1.73, 33.67], [1.06, 5.15, 33.66], [7.01, 0.11, 33.7], [-1.39, 4.13, 33.69], [2.45, 2.74, 33.69], [3.97, 4.54, 32.23], [0.12, 2.32, 32.23], [5.84, 0.11, 30.74], [-0.8, 5.15, 30.8], [3.05, 1.73, 30.8], [0.93, 0.11, 30.75], [5.52, 2.76, 30.73], [1.66, 4.11, 30.81], [0.18, 2.32, 29.24], [3.94, 4.53, 29.26], [2.05, 0.15, 27.78], [5.12, 1.89, 27.41], [1.12, 4.88, 27.24], [6.87, 0.04, 28.01], [-1.33, 4.26, 28.12], [2.59, 2.65, 27.92], [4.38, 4.86, 26.14], [0.22, 2.06, 25.9]], "relaxed_positions_A": [[7.57, 0.06, 6.71], [2.08, 1.03, 7.47], [-0.15, 2.3, 8.3], [1.99, 1.06, 9.73], [-0.13, 2.32, 10.59], [-3.81, 6.63, 11.37], [0.0, 2.22, 12.99], [0.0, 0.0, 13.77], [1.92, 1.11, 14.56], [0.0, 0.0, 16.13], [1.92, 1.11, 16.91], [0.0, 2.22, 17.7], [1.97, 1.44, 19.22], [-0.03, 2.22, 19.95], [7.71, -0.0, 19.52], [0.88, 2.05, 23.92], [4.09, 6.63, 23.12], [1.66, 0.18, 26.24], [5.65, 3.39, 6.71], [0.15, 4.36, 7.47], [-2.07, 5.63, 8.3], [0.07, 4.39, 9.73], [-2.05, 5.65, 10.59], [-1.88, 3.3, 11.37], [-1.92, 5.55, 12.99], [-1.92, 3.33, 13.77], [0.0, 4.44, 14.56], [-1.92, 3.33, 16.13], [0.0, 4.44, 16.91], [-1.92, 5.55, 17.7], [-0.02, 4.26, 19.2], [-1.8, 5.63, 20.09], [-1.57, 3.69, 21.33], [-2.07, 6.9, 21.86], [-2.13, 2.76, 23.08], [1.88, 3.68, 25.95], [3.73, 0.06, 6.71], [5.92, 1.03, 7.47], [3.7, 2.3, 8.3], [5.83, 1.06, 9.73], [3.72, 2.32, 10.59], [0.04, 6.63, 11.37], [3.85, 2.22, 12.99], [3.85, 0.0, 13.77], [5.77, 1.11, 14.56], [3.85, 0.0, 16.13], [5.77, 1.11, 16.91], [3.85, 2.22, 17.7], [5.69, 1.52, 19.24], [3.77, 2.13, 19.96], [3.84, -0.01, 20.23], [6.52, 1.05, 21.96], [4.81, 0.2, 25.23], [6.59, 2.99, 26.02], [1.81, 3.39, 6.71], [4.0, 4.36, 7.47], [1.78, 5.63, 8.3], [3.91, 4.39, 9.73], [1.79, 5.65, 10.59], [1.96, 3.3, 11.37], [1.92, 5.55, 12.99], [1.92, 3.33, 13.77], [3.85, 4.44, 14.56], [1.92, 3.33, 16.13], [3.85, 4.44, 16.91], [1.92, 5.55, 17.7], [3.57, 4.17, 19.22], [2.18, 5.58, 19.97], [1.71, 3.23, 21.26], [3.42, 5.08, 21.89], [2.25, 3.56, 23.18], [5.2, 4.75, 24.09], [6.45, 0.31, 37.1], [-0.38, 5.25, 37.09], [3.46, 2.04, 37.1], [1.52, 0.31, 37.03], [5.92, 2.85, 37.04], [2.08, 4.43, 37.04], [0.61, 2.53, 35.84], [4.46, 4.75, 35.84], [2.59, 0.31, 34.27], [5.39, 1.93, 34.28], [1.55, 5.35, 34.27], [7.5, 0.31, 34.31], [-0.91, 4.34, 34.3], [2.94, 2.94, 34.3], [4.46, 4.75, 32.84], [0.61, 2.53, 32.84], [6.36, 0.31, 31.32], [-0.35, 5.31, 31.35], [3.5, 1.97, 31.38], [1.4, 0.31, 31.36], [5.99, 2.96, 31.44], [2.15, 4.31, 31.39], [0.6, 2.52, 29.76], [4.49, 4.73, 29.72], [2.31, 0.29, 28.08], [5.59, 2.16, 27.49], [1.84, 4.92, 27.38], [7.22, 0.32, 28.6], [-0.69, 4.54, 28.58], [3.13, 2.72, 28.68], [6.27, 5.03, 25.68], [0.78, 2.09, 25.92]], "largest_force_eV_per_A": 0.295}, "notes_on_the_results": {"warnings": ["The slab of PoO₂ carries a field. The values are less sure for that.", "The joined cell has rearranged, moving an atom of O in PoO₂ by 2.9 Å and an atom of Sc in Sc₅Si₃ by 2.2 Å, and another search could end elsewhere.", "The crystals have begun to react or mix, and the values include that. These atoms have lost at least half of their shortest bonds to their own crystal, and are bonded to the other: 4 O of PoO₂ (from Po to Sc) and 2 Po of PoO₂ (from O to Sc).", "In the joined cell, through much of the slab of PoO₂, some distances between neighbours have changed by about 0.9 Å beyond any strain, so it may no longer have the structure that is named.", "Relaxation hadn't settled in the joined cell (0.29 eV/Å).", "PoO₂ relaxed to a volume 10% under that of the measured structure from which it started.", "The comparison with measurements had no search of the whole zone, and took every spin–orbit shift from r²SCAN, so it doesn't test how the edges of PoO₂ are found here."], "why_null": "Values of electron_barrier_eV, hole_barrier_eV, interface_dipole_eV and other_endings that aren't known to be sound are left out."}, "run_times": ["structure search with the learned potential PET-MAD and D3 (104 atoms): 381 s on 16 vCPUs (AMD EPYC).", "r²SCAN+rVV10 potentials and edges of a bulk crystal in our DFT code (3 atoms): 3 s on 16 vCPUs (AMD EPYC).", "HSE06 band edges of a bulk crystal in our DFT code (3 atoms): 12 s on 16 vCPUs (AMD EPYC).", "r²SCAN+rVV10 relaxation of a slab in our DFT code, 10 runs (72 to 104 atoms): 2,488 to 8,119 s each on 16 vCPUs (AMD EPYC, Intel Xeon).", "r²SCAN+rVV10 single point of a slab in our DFT code, 4 runs (72 to 104 atoms): 300 to 3,394 s each on 16 vCPUs (AMD EPYC).", "r²SCAN+rVV10 relaxation of a slab in our DFT code, 3 runs (32 atoms): 51 to 92 s each on 16 vCPUs (AMD EPYC).", "r²SCAN+rVV10 single point of a slab in our DFT code, 3 runs (32 atoms): 36 to 48 s each on 16 vCPUs (AMD EPYC).", "HSE06 band edges of PoO₂, at listed points and over the zone, in our DFT code (3 atoms): 7 s on 16 vCPUs (AMD EPYC).", "HSE06 band edges of PoO₂ over the zone, without and with spin–orbit coupling, each started from r²SCAN, in our DFT code (3 atoms): 23 s on 16 vCPUs (Intel Xeon)."]}